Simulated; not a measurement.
{"formula": "Fe3NiN", "space_group": "Pm-3m", "property": "phonon-limited electrical resistivity", "method": {"name": "Harmonic phonons and their coupling to each spin's electrons by linear response in PBEsol, without spin–orbit coupling, and then the Boltzmann equation with the spins held in the ground state's order, whose result our own script scales to the converged plasma energies", "program": "dft", "known_error": "It leaves out magnons and disorder of the spins, and in our tests it gave 0.24 to 0.79 times the measured resistivities of seven magnets that are ordered at 300 K, and Fe's current a polarisation of 21%, against 77% measured in a film (arXiv:2412.20531). Those tests had a wider smearing, of Methfessel and Paxton's kind, than this run, whose Gaussian of 0.05 eV we haven't tested against measurements."}, "notes": ["The mesh of phonons stands for a supercell 13 Å wide.", "The current is shared between the spins by Ziman's formula, as if only phonons scattered, and no collision flipped a spin.", "Magnons and disorder of the spins are left out. They add to the resistivity and mix the two spins' currents, the more so the nearer the ordering temperature is, which isn't calculated here.", "A magnet's phonons are interpolated plainly, with no correction from the mesh for the Fermi surface, which can put λ a fifth or more off.", "These numbers are for spins that are held in order, which can itself make directions differ. If the real crystal orders only below 300 K, or not at all, then at 300 K its current isn't polarised, and any disordered moments may scatter more than the phonons do.", "It's in PBEsol since we don't run r²SCAN's linear response on magnets.", "The remaining notes are on the crystal's structure and ground state.", "r²SCAN can give a metal moments that are too large, or that the real one lacks, and can choose the wrong order."], "caution": "Some of these results are doubtful; see the notes after them.", "structure": {"cell": {"a": 3.766}, "sites": [["Fe", "3c", 0, 0.5, 0.5], ["Ni", "1a", 0, 0, 0], ["N", "1b", 0.5, 0.5, 0.5]], "relaxed_in": "r²SCAN", "starting_structure": "a calculated one from the Materials Project"}, "values": {"resistivity_300K_microohm_cm": 100, "current_weighted_mean_free_path_300K_nm": 1.3, "currents_spin_polarisation_towards_the_majority_percent": 16, "carriers_by_spin": {"majority": {"plasma_energy_eV": 3.4, "states_at_fermi_level_per_eV_per_atom": 0.39, "electron_phonon_coupling_lambda": 1.74, "transport_electron_phonon_coupling": 1.81}, "minority": {"plasma_energy_eV": 2.4, "states_at_fermi_level_per_eV_per_atom": 0.75, "electron_phonon_coupling_lambda": 1.34, "transport_electron_phonon_coupling": 1.3}}}, "measured": ["Measured on Fe3NiN (Pm-3m): resistivity 101 μΩ cm (film, 50 nm, 300 K, van der Pauw)."], "ground_state": {"method": "r²SCAN", "program": "dft", "energy_above_hull_meV_per_atom": 57, "magnetic_order": "ferromagnetic"}, "notes_on_the_results": {"notes": ["The values aren't for the structure given, but for the one to which it relaxes again in PBEsol, where its volume is 4.6% smaller. The moments within its atoms' spheres are 19% below the ground state's, and its net moment is 7.50 μB per formula unit, against the ground state's 8.87.", "The mean free path is so short that a real crystal's resistivity would begin to saturate.", "Any mean free path isn't scaled to the converged plasma energies, and its convergence wasn't checked. With an eighth of the points on the mesh for the Fermi surface, the resistivity differs by 1%. For a spin that carries much of the current, the density of states on the mesh for the Fermi surface is 9% below the converged one, so λ is probably about as much too low. The phonons' own mesh wasn't refined.", "The remaining notes are on the crystal's structure and ground state.", "Learned potentials relaxed some other structures of this formula and put them higher, and DFT didn't calculate them, so one may still be lower."]}, "run_times": {"this_property": ["PBEsol single point, 2 runs (5 atoms, spin-polarised): 4 s (256 k-points) and 8 s (13×13×13 k-mesh) on 4 vCPUs.", "PBEsol relaxation, 2 runs (5 atoms, spin-polarised): 12 s (686 k-points, 9 steps) and 15 s (13×13×13 k-mesh, 8 steps) on 4 vCPUs.", "PBEsol DFPT electron–phonon coupling with its ground state and Boltzmann resistivity (5 atoms, 4,000 k-points, 32-point q-mesh, 16,384-point fine k- and q-mesh, spin-polarised): 17 min on 60 vCPUs (Intel Xeon).", "Together these used 17 vCPU-hours."]}}